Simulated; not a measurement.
{"series": "on several surfaces: first AlCl₃ monomer binds at X–H and loses Cl as HCl; and in this step the grafted group loses Cl as HCl to another X–H", "what_changes": "the surface", "about": "These values are gathered from the members' own records, and the series may have further members that aren't given here. A pair of members is compared in the methods that have both. The methods disagree on it if two put it in opposite orders, each by more than any stated margin, and it's otherwise too close to tell if one is within that margin. Signs are counted likewise. A percentage is null where the mean size is within the margin. Agreement between methods doesn't show that they're right.", "quantities": [{"quantity": "the barrier from the lowest earlier minimum on the surface to the saddle, in eV", "methods_and_checks": [{"for": ["hydroxylated monoclinic HfO₂(-111), with 2.3 terminal OH and 2.3 bridging OH per nm²", "hydroxylated monoclinic HfO₂(001), with 7.6 bridging OH per nm²"], "about": "Plane-wave PAW DFT on slabs in VASP 6.6.1, with no zero-point terms. A learned potential proposed the structures, r²SCAN+rVV10 converged them, and any other method is a single point on those. This sort of step missed our check against measurements. Against 4 measured apparent activation energies, of silanes with silica's OH and of water with Al–CH₃, with zero-point terms added, r²SCAN+rVV10 was off by 0.27 eV on average (31% of their mean size), and too low in 2. On the same structures the error was 0.26 eV (30%) in HSE06-D3(BJ), 0.28 eV (33%) in rev-vdW-DF2, 0.48 eV (56%) in RPBE. Of 5 differences over 0.3 eV between those cases, r²SCAN+rVV10 had the right sign in 3, and was off by 0.45 eV (55%) on average. One reference was measured in supercritical CO₂, and one is our slope through two measured rates. No barrier of a metal precursor, or on a nitride, was checked. As a rough test of energies, one molecule's ligand exchanges in r²SCAN+rVV10 released this share of a whole cycle's measured heat, which includes the film's condensation: 72% for Al₂O₃. These checks, and any counts of repeated searches, are from calculations in our DFT code, another code. On our DFT code's structures for 81 cases, VASP's barriers and energies differed from that code's by a mean 0.016 eV in r²SCAN+rVV10 (1.4% of their mean size), by 0.009 eV or less in HSE06-D3(BJ) and RPBE (under 1%), and by 0.031 eV in rev-vdW-DF2 (3%). In the 38 quickest of 64 cases that were repeated whole, r²SCAN+rVV10's values differed by a median 0.013 eV (1%). But three of those searches ended with another path or site, and had values up to fourfold, or 1.5 eV, apart. RPBE has no dispersion term, so can put a state that dispersion binds, as it does a large adsorbed molecule, far too high. The methods' agreement is therefore also counted without it."}, {"for": ["β-Si₃N₄(0001) with 6.0 NH₂ and 6.0 NH per nm²"], "about": "Plane-wave PAW DFT on slabs in VASP 6.6.1, with no zero-point terms. A learned potential proposed the structures, r²SCAN+rVV10 converged them, and any other method is a single point on those. This sort of step missed our check against measurements. Against 4 measured apparent activation energies, of silanes with silica's OH and of water with Al–CH₃, with zero-point terms added, r²SCAN+rVV10 was off by 0.27 eV on average (31% of their mean size), and too low in 2. On the same structures the error was 0.26 eV (30%) in HSE06-D3(BJ), 0.28 eV (33%) in rev-vdW-DF2, 0.48 eV (56%) in RPBE. Of 5 differences over 0.3 eV between those cases, r²SCAN+rVV10 had the right sign in 3, and was off by 0.45 eV (55%) on average. One reference was measured in supercritical CO₂, and one is our slope through two measured rates. No barrier of a metal precursor, or on a nitride, was checked. As a rough test of energies, one molecule's ligand exchanges in r²SCAN+rVV10 released this share of a whole cycle's measured heat, which includes the film's condensation: 72% for Al₂O₃. These checks, and any counts of repeated searches, are from calculations in our DFT code, another code. On our DFT code's structures for 81 cases, VASP's barriers and energies differed from that code's by a mean 0.016 eV in r²SCAN+rVV10 (1.4% of their mean size), by 0.009 eV or less in HSE06-D3(BJ) and RPBE (under 1%), and by 0.031 eV in rev-vdW-DF2 (3%). In the 38 quickest of 64 cases that were repeated whole, r²SCAN+rVV10's values differed by a median 0.013 eV (1%). But three of those searches ended with another path or site, and had values up to fourfold, or 1.5 eV, apart. RPBE has no dispersion term, so can put a state that dispersion binds, as it does a large adsorbed molecule, far too high. The methods' agreement is therefore also counted without it. A value “on a cluster” is a hybrid's on the slab, corrected to the named method on a cluster that is cut from it, and so isn't independent of that hybrid's."}], "members": [{"member": "hydroxylated monoclinic HfO₂(-111), with 2.3 terminal OH and 2.3 bridging OH per nm²", "note": "Its own record lists a doubt. Its saddle is very loose, or another motion's.", "r²SCAN+rVV10": 1.9, "HSE06-D3(BJ)": 1.89, "rev-vdW-DF2": 1.78, "RPBE": 1.71}, {"member": "hydroxylated monoclinic HfO₂(001), with 7.6 bridging OH per nm²", "note": "The path rises with no saddle."}, {"member": "β-Si₃N₄(0001) with 6.0 NH₂ and 6.0 NH per nm²", "note": "Its own record lists a doubt. Its saddle is very loose, or another motion's.", "r²SCAN+rVV10": 1.17, "HSE06-D3(BJ)": 1.16, "rev-vdW-DF2": 1.1, "RPBE": 0.83, "ωB97M-V on a cluster": 1.19}], "agreement": {"margin": 0.03, "all methods but RPBE and ωB97M-V on a cluster": {"on_each_member's_sign": {"agree": 2, "disagree": 0}, "on_each_pair's_order": {"agree": 1, "disagree": 0}}, "all methods": {"on_each_member's_sign": {"agree": 2, "disagree": 0}, "on_each_pair's_order": {"agree": 1, "disagree": 0}}, "HSE06-D3(BJ) against r²SCAN+rVV10": {"on_each_member's_sign": {"agree": 2, "disagree": 0}, "on_each_pair's_order": {"agree": 1, "disagree": 0}, "mean_difference": -0.01, "mean_absolute_difference_as_percent_of_the_mean_size": 0.7, "mean_absolute_difference_in_changes_between_members_as_percent_of_their_mean_size": 0.0}, "rev-vdW-DF2 against r²SCAN+rVV10": {"on_each_member's_sign": {"agree": 2, "disagree": 0}, "on_each_pair's_order": {"agree": 1, "disagree": 0}, "mean_difference": -0.095, "mean_absolute_difference_as_percent_of_the_mean_size": 6.2, "mean_absolute_difference_in_changes_between_members_as_percent_of_their_mean_size": 6.8}, "RPBE against r²SCAN+rVV10": {"on_each_member's_sign": {"agree": 2, "disagree": 0}, "on_each_pair's_order": {"agree": 1, "disagree": 0}, "mean_difference": -0.265, "mean_absolute_difference_as_percent_of_the_mean_size": 17.3, "mean_absolute_difference_in_changes_between_members_as_percent_of_their_mean_size": 20.5}}}, {"quantity": "the largest rise on the whole way from the reactants to the products, any desorption included, in eV", "methods_and_checks": [{"for": ["hydroxylated monoclinic HfO₂(-111), with 2.3 terminal OH and 2.3 bridging OH per nm²", "hydroxylated monoclinic HfO₂(001), with 7.6 bridging OH per nm²"], "about": "Plane-wave PAW DFT on slabs in VASP 6.6.1, with no zero-point terms. A learned potential proposed the structures, r²SCAN+rVV10 converged them, and any other method is a single point on those. This sort of step missed our check against measurements. Against 4 measured apparent activation energies, of silanes with silica's OH and of water with Al–CH₃, with zero-point terms added, r²SCAN+rVV10 was off by 0.27 eV on average (31% of their mean size), and too low in 2. On the same structures the error was 0.26 eV (30%) in HSE06-D3(BJ), 0.28 eV (33%) in rev-vdW-DF2, 0.48 eV (56%) in RPBE. Of 5 differences over 0.3 eV between those cases, r²SCAN+rVV10 had the right sign in 3, and was off by 0.45 eV (55%) on average. One reference was measured in supercritical CO₂, and one is our slope through two measured rates. No barrier of a metal precursor, or on a nitride, was checked. As a rough test of energies, one molecule's ligand exchanges in r²SCAN+rVV10 released this share of a whole cycle's measured heat, which includes the film's condensation: 72% for Al₂O₃. These checks, and any counts of repeated searches, are from calculations in our DFT code, another code. On our DFT code's structures for 81 cases, VASP's barriers and energies differed from that code's by a mean 0.016 eV in r²SCAN+rVV10 (1.4% of their mean size), by 0.009 eV or less in HSE06-D3(BJ) and RPBE (under 1%), and by 0.031 eV in rev-vdW-DF2 (3%). In the 38 quickest of 64 cases that were repeated whole, r²SCAN+rVV10's values differed by a median 0.013 eV (1%). But three of those searches ended with another path or site, and had values up to fourfold, or 1.5 eV, apart. RPBE has no dispersion term, so can put a state that dispersion binds, as it does a large adsorbed molecule, far too high. The methods' agreement is therefore also counted without it."}, {"for": ["β-Si₃N₄(0001) with 6.0 NH₂ and 6.0 NH per nm²"], "about": "Plane-wave PAW DFT on slabs in VASP 6.6.1, with no zero-point terms. A learned potential proposed the structures, r²SCAN+rVV10 converged them, and any other method is a single point on those. This sort of step missed our check against measurements. Against 4 measured apparent activation energies, of silanes with silica's OH and of water with Al–CH₃, with zero-point terms added, r²SCAN+rVV10 was off by 0.27 eV on average (31% of their mean size), and too low in 2. On the same structures the error was 0.26 eV (30%) in HSE06-D3(BJ), 0.28 eV (33%) in rev-vdW-DF2, 0.48 eV (56%) in RPBE. Of 5 differences over 0.3 eV between those cases, r²SCAN+rVV10 had the right sign in 3, and was off by 0.45 eV (55%) on average. One reference was measured in supercritical CO₂, and one is our slope through two measured rates. No barrier of a metal precursor, or on a nitride, was checked. As a rough test of energies, one molecule's ligand exchanges in r²SCAN+rVV10 released this share of a whole cycle's measured heat, which includes the film's condensation: 72% for Al₂O₃. These checks, and any counts of repeated searches, are from calculations in our DFT code, another code. On our DFT code's structures for 81 cases, VASP's barriers and energies differed from that code's by a mean 0.016 eV in r²SCAN+rVV10 (1.4% of their mean size), by 0.009 eV or less in HSE06-D3(BJ) and RPBE (under 1%), and by 0.031 eV in rev-vdW-DF2 (3%). In the 38 quickest of 64 cases that were repeated whole, r²SCAN+rVV10's values differed by a median 0.013 eV (1%). But three of those searches ended with another path or site, and had values up to fourfold, or 1.5 eV, apart. RPBE has no dispersion term, so can put a state that dispersion binds, as it does a large adsorbed molecule, far too high. The methods' agreement is therefore also counted without it. A value “on a cluster” is a hybrid's on the slab, corrected to the named method on a cluster that is cut from it, and so isn't independent of that hybrid's."}], "members": [{"member": "hydroxylated monoclinic HfO₂(-111), with 2.3 terminal OH and 2.3 bridging OH per nm²", "note": "Its own record lists a doubt.", "r²SCAN+rVV10": 2.34, "HSE06-D3(BJ)": 2.32, "rev-vdW-DF2": 2.14, "RPBE": 1.71}, {"member": "hydroxylated monoclinic HfO₂(001), with 7.6 bridging OH per nm²", "note": "No saddle was found.", "r²SCAN+rVV10": 1.8, "HSE06-D3(BJ)": 1.78, "rev-vdW-DF2": 1.62, "RPBE": 1.01}, {"member": "β-Si₃N₄(0001) with 6.0 NH₂ and 6.0 NH per nm²", "note": "Its own record lists a doubt.", "r²SCAN+rVV10": 1.51, "HSE06-D3(BJ)": 1.49, "rev-vdW-DF2": 1.4, "RPBE": 0.83, "ωB97M-V on a cluster": 1.5}], "agreement": {"margin": 0.03, "all methods but RPBE and ωB97M-V on a cluster": {"on_each_member's_sign": {"agree": 3, "disagree": 0}, "on_each_pair's_order": {"agree": 3, "disagree": 0}}, "all methods": {"on_each_member's_sign": {"agree": 3, "disagree": 0}, "on_each_pair's_order": {"agree": 3, "disagree": 0}}, "HSE06-D3(BJ) against r²SCAN+rVV10": {"on_each_member's_sign": {"agree": 3, "disagree": 0}, "on_each_pair's_order": {"agree": 3, "disagree": 0}, "mean_difference": -0.02, "mean_absolute_difference_as_percent_of_the_mean_size": 1.1, "mean_absolute_difference_in_changes_between_members_as_percent_of_their_mean_size": 0.0}, "rev-vdW-DF2 against r²SCAN+rVV10": {"on_each_member's_sign": {"agree": 3, "disagree": 0}, "on_each_pair's_order": {"agree": 3, "disagree": 0}, "mean_difference": -0.163, "mean_absolute_difference_as_percent_of_the_mean_size": 8.7, "mean_absolute_difference_in_changes_between_members_as_percent_of_their_mean_size": 10.8}, "RPBE against r²SCAN+rVV10": {"on_each_member's_sign": {"agree": 3, "disagree": 0}, "on_each_pair's_order": {"agree": 3, "disagree": 0}, "mean_difference": -0.7, "mean_absolute_difference_as_percent_of_the_mean_size": 37.2, "mean_absolute_difference_in_changes_between_members_as_percent_of_their_mean_size": 19.3}}}, {"quantity": "the reaction energy, in eV", "methods_and_checks": [{"for": ["hydroxylated monoclinic HfO₂(-111), with 2.3 terminal OH and 2.3 bridging OH per nm²", "hydroxylated monoclinic HfO₂(001), with 7.6 bridging OH per nm²"], "about": "Plane-wave PAW DFT on slabs in VASP 6.6.1, with no zero-point terms. A learned potential proposed the structures, r²SCAN+rVV10 converged them, and any other method is a single point on those. This sort of step missed our check against measurements. Against 4 measured apparent activation energies, of silanes with silica's OH and of water with Al–CH₃, with zero-point terms added, r²SCAN+rVV10 was off by 0.27 eV on average (31% of their mean size), and too low in 2. On the same structures the error was 0.26 eV (30%) in HSE06-D3(BJ), 0.28 eV (33%) in rev-vdW-DF2, 0.48 eV (56%) in RPBE. Of 5 differences over 0.3 eV between those cases, r²SCAN+rVV10 had the right sign in 3, and was off by 0.45 eV (55%) on average. One reference was measured in supercritical CO₂, and one is our slope through two measured rates. No barrier of a metal precursor, or on a nitride, was checked. As a rough test of energies, one molecule's ligand exchanges in r²SCAN+rVV10 released this share of a whole cycle's measured heat, which includes the film's condensation: 72% for Al₂O₃. These checks, and any counts of repeated searches, are from calculations in our DFT code, another code. On our DFT code's structures for 81 cases, VASP's barriers and energies differed from that code's by a mean 0.016 eV in r²SCAN+rVV10 (1.4% of their mean size), by 0.009 eV or less in HSE06-D3(BJ) and RPBE (under 1%), and by 0.031 eV in rev-vdW-DF2 (3%). In the 38 quickest of 64 cases that were repeated whole, r²SCAN+rVV10's values differed by a median 0.013 eV (1%). But three of those searches ended with another path or site, and had values up to fourfold, or 1.5 eV, apart. RPBE has no dispersion term, so can put a state that dispersion binds, as it does a large adsorbed molecule, far too high. The methods' agreement is therefore also counted without it."}, {"for": ["β-Si₃N₄(0001) with 6.0 NH₂ and 6.0 NH per nm²"], "about": "Plane-wave PAW DFT on slabs in VASP 6.6.1, with no zero-point terms. A learned potential proposed the structures, r²SCAN+rVV10 converged them, and any other method is a single point on those. This sort of step missed our check against measurements. Against 4 measured apparent activation energies, of silanes with silica's OH and of water with Al–CH₃, with zero-point terms added, r²SCAN+rVV10 was off by 0.27 eV on average (31% of their mean size), and too low in 2. On the same structures the error was 0.26 eV (30%) in HSE06-D3(BJ), 0.28 eV (33%) in rev-vdW-DF2, 0.48 eV (56%) in RPBE. Of 5 differences over 0.3 eV between those cases, r²SCAN+rVV10 had the right sign in 3, and was off by 0.45 eV (55%) on average. One reference was measured in supercritical CO₂, and one is our slope through two measured rates. No barrier of a metal precursor, or on a nitride, was checked. As a rough test of energies, one molecule's ligand exchanges in r²SCAN+rVV10 released this share of a whole cycle's measured heat, which includes the film's condensation: 72% for Al₂O₃. These checks, and any counts of repeated searches, are from calculations in our DFT code, another code. On our DFT code's structures for 81 cases, VASP's barriers and energies differed from that code's by a mean 0.016 eV in r²SCAN+rVV10 (1.4% of their mean size), by 0.009 eV or less in HSE06-D3(BJ) and RPBE (under 1%), and by 0.031 eV in rev-vdW-DF2 (3%). In the 38 quickest of 64 cases that were repeated whole, r²SCAN+rVV10's values differed by a median 0.013 eV (1%). But three of those searches ended with another path or site, and had values up to fourfold, or 1.5 eV, apart. RPBE has no dispersion term, so can put a state that dispersion binds, as it does a large adsorbed molecule, far too high. The methods' agreement is therefore also counted without it. A value “on a cluster” is a hybrid's on the slab, corrected to the named method on a cluster that is cut from it, and so isn't independent of that hybrid's."}], "members": [{"member": "hydroxylated monoclinic HfO₂(-111), with 2.3 terminal OH and 2.3 bridging OH per nm²", "note": "Its own record lists a doubt.", "r²SCAN+rVV10": 2.34, "HSE06-D3(BJ)": 2.32, "rev-vdW-DF2": 2.14, "RPBE": 1.61}, {"member": "hydroxylated monoclinic HfO₂(001), with 7.6 bridging OH per nm²", "r²SCAN+rVV10": 1.8, "HSE06-D3(BJ)": 1.78, "rev-vdW-DF2": 1.62, "RPBE": 1.01}, {"member": "β-Si₃N₄(0001) with 6.0 NH₂ and 6.0 NH per nm²", "note": "Its own record lists a doubt.", "r²SCAN+rVV10": 1.51, "HSE06-D3(BJ)": 1.49, "rev-vdW-DF2": 1.4, "RPBE": 0.69, "ωB97M-V on a cluster": 1.5}], "agreement": {"margin": 0.03, "all methods but RPBE and ωB97M-V on a cluster": {"on_each_member's_sign": {"agree": 3, "disagree": 0}, "on_each_pair's_order": {"agree": 3, "disagree": 0}}, "all methods": {"on_each_member's_sign": {"agree": 3, "disagree": 0}, "on_each_pair's_order": {"agree": 3, "disagree": 0}}, "HSE06-D3(BJ) against r²SCAN+rVV10": {"on_each_member's_sign": {"agree": 3, "disagree": 0}, "on_each_pair's_order": {"agree": 3, "disagree": 0}, "mean_difference": -0.02, "mean_absolute_difference_as_percent_of_the_mean_size": 1.1, "mean_absolute_difference_in_changes_between_members_as_percent_of_their_mean_size": 0.0}, "rev-vdW-DF2 against r²SCAN+rVV10": {"on_each_member's_sign": {"agree": 3, "disagree": 0}, "on_each_pair's_order": {"agree": 3, "disagree": 0}, "mean_difference": -0.163, "mean_absolute_difference_as_percent_of_the_mean_size": 8.7, "mean_absolute_difference_in_changes_between_members_as_percent_of_their_mean_size": 10.8}, "RPBE against r²SCAN+rVV10": {"on_each_member's_sign": {"agree": 3, "disagree": 0}, "on_each_pair's_order": {"agree": 3, "disagree": 0}, "mean_difference": -0.78, "mean_absolute_difference_as_percent_of_the_mean_size": 41.4, "mean_absolute_difference_in_changes_between_members_as_percent_of_their_mean_size": 10.8}}}]}